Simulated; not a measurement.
{"formula": "Ga3BN4", "space_group": "Cm", "property": "core-level shift in X-ray photoemission", "of": {"line": "Ga 2p", "reference": "gallium, in space group 64"}, "method": {"name": "r²SCAN without spin–orbit coupling, with a core electron taken out of one atom in a supercell of 72 atoms, and the valence electrons relaxed (ΔSCF). Our own script subtracts the reference crystal's result", "program": "VASP 6.6.1, with our DFT code and pydefect 0.10.1 for a charged supercell's images", "known_error": "In our tests on 31 lines of mostly covalent crystals with a gap and no oxygen or halogen, it missed the measured shifts by 0.3 eV on average, usually too high, and by about 0.9 in diamond, AlN and ZnS, while in ionic oxides most shifts were about 1 eV too high."}, "notes": ["The hole leaves the supercell charged. The screening part includes a correction of +0.43 eV for its periodic images, with the electrons' permittivity of 5.3 to 5.5 that our DFT code gives in r²SCAN.", "Counted from the valence band's top, as the known error's measurements of such crystals are too, a shift tells as much of that top as of the atom's charge. Counted from the Fermi level, as most spectra are, the line would lie higher by up to that top's real distance from the conduction band. The top is r²SCAN's, whose error differs between kinds of state, so a small shift between two crystals with unlike tops may be the functional's.", "The sites of Ga are numbered as the structure lists them, and a value without a site is the mean over its atoms.", "A positive shift is a higher binding energy than the reference's. The initial-state part is from the level's depth in the ground state, and the screening part is positive where the hole is screened less well than in the reference. Satellites, vibrations and surfaces are left out.", "The level's depth is from the crystal's own cell, and the screening part from two runs of the supercell with the same settings, with the hole and without. There the hole's atom is a species of its own, and the others may have softer PAW files.", "The reference was calculated at its measured structure.", "The remaining notes are on the crystal's structure and ground state.", "The gap in r²SCAN is typically 20 to 30% too narrow, by our tests."], "caution": "The crystal's structure or ground state is in some doubt; see the notes after the results.", "structure": {"cell": {"a": 11.122, "b": 3.045, "c": 5.264, "beta": 117}, "sites": [["Ga", "2a", 0, 0, 0], ["Ga", "2a", 0.2404, 0, 0.5795], ["Ga", "2a", 0.4822, 0, 0.4809], ["B", "2a", 0.7351, 0, 0.0501], ["N", "2a", 0.0517, 0, 0.3894], ["N", "2a", 0.2871, 0, 0.256], ["N", "2a", 0.5748, 0, 0.8993], ["N", "2a", 0.8011, 0, 0.8373]], "relaxed_in": "r²SCAN", "starting_structure": "an ordered model of a disordered alloy, made by putting other elements into a structure from the Materials Project or the Crystallography Open Database and relaxing it with the learned potential PET-OMat"}, "values": {"binding_energy_from_the_valence_band_top_eV": 1115.84, "binding_energy_shift_eV": -0.56, "initial_state_part_eV": -2.0, "screening_part_eV": 1.44, "binding_energy_from_the_valence_band_top_by_site_eV": {"Ga1": 1115.87, "Ga2": 1115.93, "Ga3": 1115.72}, "binding_energy_shift_by_site_eV": {"Ga1": -0.54, "Ga2": -0.47, "Ga3": -0.68}, "initial_state_part_by_site_eV": {"Ga1": -2.0, "Ga2": -1.91, "Ga3": -2.1}, "screening_part_by_site_eV": {"Ga1": 1.46, "Ga2": 1.44, "Ga3": 1.42}, "counted_from": "the valence band's top", "reference_counted_from": "the Fermi level"}, "ground_state": {"method": "r²SCAN", "program": "our DFT code", "energy_above_hull_meV_per_atom": 271, "magnetic_order": "none"}, "notes_on_the_results": {"notes": ["The remaining notes are on the crystal's structure and ground state.", "Another structure of this formula, one from the Materials Project in space group P-43m, lies 45 meV per atom below the crystal."]}, "run_times": {"this_property": ["Our DFT code, r²SCAN DFPT permittivity and Born charges with their ground state (8 atoms, 240 k-points, further k-points of its own for the field's response): 15 s on 16 vCPUs (AMD EPYC).", "pydefect, image-charge correction: 2 s on 4 vCPUs (AMD EPYC).", "Its runs, timed or not, include those on its reference."]}}